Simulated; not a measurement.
{"formula": "TiB2", "space_group": "P6/mmm", "property": "the thermal expansion, the Grüneisen parameter, and the volume and bulk modulus when warm", "method": {"name": "quasi-harmonic phonons, starting from the crystal as relaxed in r²SCAN", "program": "The DFT code; the learned potential PET-OMAD; the learned potential PET-MAD; the learned potential PET-OMat", "settings": {"functional": "r2SCAN", "axes": true}, "run_in": "r²SCAN", "by_quantity": ["bulk modulus: r²SCAN, Reuss's bound at 300 K", "Grüneisen parameter: r²SCAN, quasi-harmonic to first order, at 300 K", "heat capacity: r²SCAN, quasi-harmonic to first order, at constant pressure, with the electrons' part, if any, at 300 K", "linear thermal expansion: r²SCAN, quasi-harmonic to first order, at 300 K; a mean over directions", "mean linear thermal expansion: r²SCAN, quasi-harmonic to first order; a mean over directions"], "in_general": "Phonons at a few wavevectors are calculated with the crystal pulled and pushed, after relaxing it in the chosen functional. Grüneisen's relation gives the expansion, at the volume of 0 K. Further anharmonicity and magnetic disorder are left out. For 50 simple crystals at 300 K, PBEsol and r²SCAN were typically 5–10% off measurement, and one time in ten a quarter off (Adachi, 2009; Corruccini and Gniewek, 1961; others). The DFT code gives the forces and stresses. Our own scripts take the compliance and the phonons by finite differences, and sum over the modes. Learned potentials, on structures that they relaxed, usually guide the choice of wavevectors and swelling.", "caveats": ["Learned potentials only chose its wavevectors and screened its stability.", "This first-order formula was chosen here over the full quasi-harmonic one because it matched measured expansions better, and this crystal may have been among those compared."]}, "values": {"mean_linear_thermal_expansion_at_300_K_by_r²SCAN_in_10⁻⁶/K": 5.0, "mean_linear_thermal_expansion_from_300_to_1000_K_by_r²SCAN_in_10⁻⁶/K": 7.1, "mean_Grüneisen_parameter_at_300_K_by_r²SCAN": 1.33, "thermal_pressure_coefficient_at_300_K_by_r²SCAN_in_MPa/K": 3.78, "Reuss_bulk_modulus_at_300_K_by_r²SCAN_in_GPa": "248.1 (and 257.4 at 0 K without vibrations)", "heat_capacity_at_constant_pressure_at_300_K_by_r²SCAN_in_J/(K·mol_of_atoms)": 14.8, "volume_at_300_K_with_vibrations_by_r²SCAN_in_Å³_per_atom": "8.61 (and 8.51 without them)", "mean_linear_thermal_expansion_at_300_K_in_the_full_quasi-harmonic_approximation_by_r²SCAN_in_10⁻⁶/K": 5.1, "share_of_the_positive_part_of_the_expansion_at_300_K_that_modes_with_a_negative_Grüneisen_parameter_cancel_by_r²SCAN_in_%": 0, "thermal_expansion_along_a_at_300_K_by_r²SCAN_in_10⁻⁶/K": 3.9, "thermal_expansion_along_b_at_300_K_by_r²SCAN_in_10⁻⁶/K": 3.9, "thermal_expansion_along_c_at_300_K_by_r²SCAN_in_10⁻⁶/K": 7.4, "lowest_thermal_expansion_in_any_direction_at_300_K_by_r²SCAN_in_10⁻⁶/K": 3.9, "highest_thermal_expansion_in_any_direction_at_300_K_by_r²SCAN_in_10⁻⁶/K": 7.4}, "structure": {"cell": {"a": 3.025, "c": 3.222}, "sites": [["Ti", "1a", 0, 0, 0], ["B", "2d", "1/3", "2/3", 0.5]], "relaxed_in": "r²SCAN", "starting_structure": "a measured one from the Crystallography Open Database"}, "notes_on_the_results": {"notes": ["Thermal expansion, quasi-harmonic to first order, in the DFT code with r²SCAN. The phonons are frozen waves at 8 special wavevectors, in supercells of up to 18 atoms, with the crystal pulled and pushed by up to 0.8%. As a check, a set that samples the zone more coarsely (2 special wavevectors, in supercells of up to 12 atoms) gives a mean coefficient of 5.0 × 10⁻⁶/K and a mean Grüneisen parameter of 1.32. Along an axis the two sets differ by up to 0.0. Both sets were chosen by the learned potentials PET-OMAD and PET-MAD, which give 6.0 and 6.6 × 10⁻⁶/K for the mean coefficient, on structures that the potentials relaxed and DFT didn't.", "At 300 K the mean linear coefficient is 5.0 × 10⁻⁶/K: 3.9 across c and 7.4 along c. The mean coefficient is 0.9 at 100 K, 3.3 at 200 K, 6.1 at 400 K, 6.8 at 500 K, 7.5 at 700 K, 8.0 at 1000 K and 8.2 at 1300 K, and averages 7.1 from 300 to 1000 K. The modes and the stiffness are kept as at 0 K, so a real crystal's coefficient usually rises further when hot.", "At 300 K the coefficient is the mean Grüneisen parameter, 1.33, times the heat capacity, 2.84 J/(K cm³), over three times the bulk modulus, 249.8 GPa by Reuss's bound, all at the volume that zero-point motion gives at 0 K. The first two multiply to the thermal pressure coefficient, by which the pressure rises at fixed volume: 3.78 MPa/K. The full quasi-harmonic approximation, which lets the crystal soften as it swells and here, as a simplification, takes each frequency as a straight line in the strain, gives 5.1 × 10⁻⁶/K, which is no surer.", "The lowest third of the modes, at 298 cm⁻¹ on average and with 94% of their kinetic energy on Ti, have a Grüneisen parameter of 1.49, and add 2.7 × 10⁻⁶/K to the mean coefficient. For the middle third (548 cm⁻¹, 94% on B) those are 1.18 and 1.5, and for the highest (802 cm⁻¹, 100% on B) 1.18 and 0.9. In the coarser set of wavevectors the parameters differ from these by up to 0.02, and the frequencies by up to 2%. No mode at these wavevectors has a negative Grüneisen parameter.", "If the cell were held, the thermal pressure would grow by 3.52 across c and 4.14 along c, in MPa/K. The compliances that turn that into strain, at the volume of 0 K, are S₁₁ + S₁₂ = 1.47, S₁₃ = −0.31 and S₃₃ = 2.33 per TPa.", "Zero-point motion changes the static crystal's volume by +0.95%, and warming to 300 K by a further +0.20%, which makes 8.61 Å³ per atom. That takes the bulk modulus from the static crystal's 257.4 GPa to 248.1. The heat capacity at 300 K is 14.7 J/(K·mol of atoms) at constant volume, and 14.8 at constant pressure. Of each, 0.1 is the electrons'.", "The calculated modes' frequencies follow, in cm⁻¹ at the volume of 0 K, with each one's Grüneisen parameter under an even pressure in brackets. At q = (1/6, 0, 0), which stands for 7.4% of the zone: 154 (1.46), 162 (0.98), 228 (1.32), 513 (1.34), 517 (1.82), 545 (1.31), 567 (0.95), 877 (1.33), 906 (1.22). At q = (1/6, 0, 1/3), which stands for 14.8% of the zone: 242 (1.22), 268 (1.48), 320 (1.85), 476 (1.29), 512 (1.32), 541 (1.58), 616 (0.86), 882 (1.30), 891 (1.23). At M, which stands for 3.7% of the zone: 300 (1.51), 317 (1.74), 360 (1.56), 522 (1.28), 525 (0.87), 556 (1.13), 800 (0.88), 824 (1.29), 847 (1.47). At q = (1/2, 0, 1/3), which stands for 7.4% of the zone: 319 (1.85), 327 (1.25), 334 (1.42), 528 (0.87), 551 (1.37), 586 (0.98), 788 (0.87), 808 (1.33), 864 (1.44). At q = (1/6, 1/6, 0), which stands for 7.4% of the zone: 246 (1.56), 253 (1.20), 310 (1.56), 524 (1.62), 537 (1.11), 563 (1.00), 612 (1.14), 870 (1.39), 892 (1.19). At q = (1/6, 1/6, 1/3), which stands for 14.8% of the zone: 271 (1.21), 294 (1.49), 331 (1.75), 522 (1.02), 545 (1.51), 604 (0.90), 612 (1.17), 871 (1.38), 873 (1.19). At q = (1/3, 1/6, 0), which stands for 14.8% of the zone: 303 (1.47), 317 (1.71), 349 (1.55), 529 (1.32), 555 (1.10), 576 (0.86), 728 (1.07), 829 (1.16), 876 (1.42). At q = (1/3, 1/6, 1/3), which stands for 29.6% of the zone: 311 (1.57), 317 (1.43), 335 (1.55), 554 (1.33), 573 (0.84), 587 (0.99), 723 (1.08), 821 (1.17), 872 (1.43). Here q is in the reciprocal axes of the conventional cell.", "In DFT the crystal is stable at the wavevectors that were calculated, near the volume that zero-point motion gives it, and hasn't been tested elsewhere. The electrons are smeared by 0.25 eV, which can hide an instability that comes from states near the Fermi level. The crystal is stable throughout the zone in the learned potentials PET-OMAD, PET-MAD and PET-OMat, on structures that the potentials relaxed and DFT didn't. In a metal the axes are much less sure than their mean. Left out are defects, melting and other changes of phase, and any anharmonicity beyond the modes' shift with strain."]}, "run_times": {"this_calculation": ["The learned potential PET-OMAD, relaxation, and quasi-harmonic phonons in supercells (3-atom unit cell): 37 s on 4 vCPUs (Intel Xeon).", "The learned potential PET-MAD, relaxation, and quasi-harmonic phonons in supercells (3-atom unit cell): 49 s on 4 vCPUs (Intel Xeon).", "The learned potential PET-OMat, relaxation, and quasi-harmonic phonons in supercells (3-atom unit cell): 37 s on 4 vCPUs (Intel Xeon).", "r²SCAN single point, 18 runs: from 3 s (3 atoms, 6,498 k-points) to 22 s (6 atoms, 480 k-points) on 4 vCPUs, summing to 2.4 min.", "r²SCAN single point, 104 runs: from 6 s (12 atoms, 308 k-points) to 19 s (18 atoms, 192 k-points) on 16 vCPUs, summing to 16 min.", "Together these used 4.6 vCPU-hours."]}}